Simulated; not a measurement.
{"material": "amorphous SiO₂/largely crystalline HfO₂ with an oxide layer of 75% Pm and 25% Sn", "family": "dipole layers between amorphous silica and largely crystalline hafnia", "design": {"dopant": "Sn", "codopant": "Pm", "share": 75}, "added_cations_1e14_per_cm2": {"Pm": 5.44, "Sn": 1.81}, "method": "Learned potentials made this structure. NEP89 quenched the two films, and PET-MAD relaxed them, and then, with every mass set to 25 u, melted the middle of the stack at 5000 K, held it at 3200 K for 4.5 ps, cooled it to 1400 K in 9 ps and then to 100 K, and relaxed it. r²SCAN in our DFT code at 500 eV (PAW, Γ point, dipole correction) then relaxed it for up to 12 steps, towards 0.12 eV/Å. Atoms tagged 0 stayed where the potentials put them, and those tagged 2 moved as one body. The undoped stacks' and crystalline oxides' values were calculated beforehand in our DFT code, with the same PAW files. A threshold shift is the vacuum step of a blank, which is the same stack with a layer of HfO₂, less this stack's. The learned potential is poor for open 4f shells, so it melted La in place of Pm, and only the DFT relaxation tells the two apart. There Pm is trivalent, with its 4f electrons held in the core, so their levels are left out of the gap.", "check_against_measurements": "This method missed its check: for six elements, differences between mean shifts were 0.32 V off, where 0.25 was allowed and predicting no change gives 0.44. That supports a large change's direction, and not its size. The other quantities are unchecked. No measured shift was compared for Pm. No measured shift was compared for Sn.", "limits": "There is no silicon channel, gate metal or fixed charge, and the layer was put at the interface by hand. The potentials have no explicit long-range electrostatics. PET-MAD's energies favour large dipoles more than r²SCAN's do, so it probably exaggerates differences between layers. The slab's free faces can set its gap. The melt's height is fixed by an assumed volume for each oxide, which the added thickness mostly repeats.", "note": "This is one small glass. Its step scatters from glass to glass by 0.6 to 1.2 V, depending on the layer, so only the mean of many is a prediction. A state's shares are as our DFT code divides it among the atoms, and another division would give other shares.", "caution": "Some of these results are doubtful; see the notes after them.", "zero_of_the_shifts": "The blank only adds HfO₂ to HfO₂, which should shift nothing, yet its vacuum step lies 0.26 ± 0.05 V from that of the stack with no layer, for an unknown cause. So the zero of these shifts is unsure by about that much, and those from the blank were mostly more negative than the measured ones.", "threshold_shift_of_all_cells_V": {"mean": -0.425, "standard_error": 0.08, "cells": 123, "mean_from_the_stack_with_no_layer": -0.168}, "r2SCAN": {"vacuum_step_hafnia_less_silica_eV": 0.18, "slab_gap_eV": 3.232, "highest_filled_state_shares": {"O": 0.95, "Si": 0.0, "Hf": 0.04, "Pm": 0.0, "Sn": 0.0}, "lowest_empty_state_shares": {"O": 0.59, "Si": 0.06, "Hf": 0.02, "Pm": 0.06, "Sn": 0.26}, "threshold_shift_V": -1.196, "largest_force_left_eV_per_angstrom": 0.104, "dopants": {"Pm": {"effective_coordination_number": 5.73, "oxygen_bond_angstrom": 2.344, "share_of_its_oxygens_on_Si": 0.24, "share_of_its_oxygens_on_Hf": 0.72}, "Sn": {"effective_coordination_number": 4.59, "oxygen_bond_angstrom": 2.012, "share_of_its_oxygens_on_Si": 0.2, "share_of_its_oxygens_on_Hf": 0.6}}, "Si_O_Si_bridges": 44, "oxygens_on_one_Si": 8, "O_O_bonds": 0}, "structure_from_the_learned_potentials": {"cell_angstrom": [10.5, 10.5, 29.0], "elements": "O Si O O O Si Si Si Si O O Si O O O O Si O O O O O O Si O Si O O O O O Si O O O O Si O O Si O O Si O Si Si O O O Si Si Si Si O Si Si O Si O O O Si Si O O O O O O O O O O Hf O O O Hf Hf Hf O O O Hf O O O O Hf Hf Hf Hf O Hf Hf O O O O O Hf Hf O O O Hf Hf Hf O O O O O O O Hf O O O O O O O Hf O O Hf Hf Hf O O Hf O O O O Hf O O O O O O Hf O O O Pm Pm O O O Pm O Pm Pm O O O Pm O O Sn O Sn", "tags": "100111011111110000011000110101110111101010111000010100011101000001110001222211122121211111112122112221212221222211121112211212122111221122112212111111111111111111111", "positions_angstrom": [[4.415, 9.824, 11.912], [4.524, 10.298, 5.679], [1.972, 4.996, 6.225], [3.237, 0.004, 9.667], [3.308, 7.24, 13.644], [4.052, 2.861, 11.88], [3.104, 3.962, 6.796], [0.432, 5.128, 10.419], [5.661, 9.057, 11.227], [0.879, 8.394, 10.173], [10.329, 4.395, 11.705], [0.676, 8.78, 11.743], [3.974, 3.714, 13.188], [8.69, 1.411, 15.315], [4.598, 0.019, 7.317], [3.506, 0.895, 5.016], [0.924, 6.164, 6.691], [7.426, 4.479, 6.072], [9.435, 8.549, 8.389], [0.969, 3.958, 9.383], [7.066, 9.869, 11.429], [1.912, 10.171, 6.621], [0.801, 6.593, 8.26], [9.848, 1.529, 6.024], [0.842, 7.564, 12.794], [0.085, 4.436, 13.317], [3.828, 8.836, 5.455], [8.833, 1.088, 12.459], [4.62, 3.964, 6.128], [1.971, 5.721, 10.579], [7.678, 2.754, 10.156], [10.429, 7.557, 9.203], [3.237, 8.404, 7.974], [0.16, 0.329, 14.333], [5.607, 2.452, 11.605], [1.235, 7.054, 15.408], [3.112, 0.074, 11.306], [7.57, 10.186, 7.273], [10.351, 2.928, 13.828], [2.565, 8.672, 6.499], [9.584, 9.187, 11.829], [9.697, 3.078, 6.43], [9.602, 1.466, 13.91], [5.833, 7.697, 12.128], [6.925, 3.361, 11.512], [2.15, 1.126, 5.899], [9.974, 0.565, 7.337], [9.91, 5.659, 6.307], [6.497, 2.114, 6.66], [2.554, 4.453, 9.668], [7.138, 0.727, 6.089], [8.59, 10.404, 11.327], [8.919, 4.444, 6.778], [8.658, 4.427, 8.397], [4.135, 9.626, 8.602], [7.344, 4.094, 9.271], [5.323, 8.999, 9.595], [1.801, 6.79, 13.915], [6.092, 4.233, 8.275], [1.757, 9.942, 11.92], [2.488, 2.455, 6.795], [8.942, 10.105, 8.155], [6.124, 3.7, 6.731], [1.508, 7.546, 6.017], [8.492, 1.073, 5.244], [6.809, 4.902, 10.602], [8.858, 0.159, 9.721], [9.792, 6.343, 10.168], [3.309, 4.565, 8.261], [6.03, 0.002, 5.143], [0.724, 1.404, 5.166], [3.108, 1.554, 11.897], [3.542, 2.828, 22.166], [5.292, 3.945, 22.447], [0.045, 5.355, 21.965], [5.285, 5.316, 23.916], [5.362, 6.769, 20.105], [7.045, 0.443, 19.848], [7.103, 5.665, 19.96], [7.044, 1.362, 23.557], [7.042, 0.106, 21.975], [3.632, 1.614, 18.305], [1.79, 0.066, 23.929], [5.234, 2.949, 18.677], [7.039, 8.079, 22.158], [5.207, 9.408, 20.288], [1.86, 9.515, 20.292], [10.441, 9.475, 18.335], [5.305, 8.162, 18.614], [3.513, 0.229, 19.894], [0.026, 5.56, 19.776], [1.791, 2.93, 18.492], [3.53, 5.356, 21.965], [10.313, 0.08, 16.341], [8.795, 3.944, 22.45], [8.788, 5.319, 23.917], [5.302, 1.478, 20.164], [2.102, 2.374, 16.444], [8.797, 0.066, 23.927], [5.292, 0.067, 23.93], [5.289, 9.197, 22.457], [3.512, 5.589, 19.819], [3.539, 0.104, 21.973], [1.709, 9.887, 16.321], [0.044, 2.829, 22.168], [3.535, 6.607, 23.551], [1.792, 3.946, 22.454], [0.036, 0.337, 19.836], [0.043, 0.107, 21.969], [0.038, 8.081, 22.161], [5.296, 2.509, 23.976], [1.784, 7.759, 23.98], [8.808, 4.303, 20.253], [10.121, 6.862, 17.965], [0.061, 1.458, 17.856], [3.543, 1.36, 23.557], [9.56, 5.554, 13.812], [8.743, 6.843, 20.034], [4.659, 1.155, 15.418], [1.794, 2.509, 23.984], [5.29, 7.757, 23.979], [0.28, 4.251, 18.217], [1.718, 1.505, 19.927], [7.037, 6.61, 23.546], [5.338, 8.824, 15.673], [7.034, 5.355, 21.961], [6.43, 5.295, 16.618], [8.79, 9.197, 22.453], [0.044, 1.358, 23.557], [1.762, 6.654, 19.736], [6.814, 4.376, 18.468], [8.753, 8.312, 18.602], [7.046, 2.83, 22.163], [8.785, 7.759, 23.978], [8.876, 9.156, 16.39], [1.784, 4.192, 20.315], [1.788, 9.197, 22.454], [3.537, 8.08, 22.166], [3.817, 9.609, 18.082], [5.196, 4.201, 20.338], [1.788, 5.317, 23.927], [8.793, 2.51, 23.984], [8.762, 9.465, 20.306], [0.038, 6.611, 23.55], [6.974, 6.944, 17.939], [3.458, 4.165, 18.34], [6.98, 9.497, 18.343], [1.858, 7.922, 17.738], [7.912, 6.227, 12.328], [7.566, 3.937, 12.819], [1.548, 5.114, 13.695], [3.888, 6.821, 18.092], [9.314, 6.804, 15.69], [6.77, 1.606, 18.064], [8.765, 3.058, 17.912], [3.551, 3.871, 15.314], [8.249, 4.786, 16.236], [4.946, 5.814, 15.35], [5.447, 3.555, 16.627], [6.662, 0.14, 16.084], [3.574, 3.627, 10.543], [8.795, 1.452, 19.843], [3.21, 0.622, 16.551], [7.204, 6.958, 14.404], [5.21, 7.468, 14.254]]}, "structure_after_r2SCAN": {"cell_angstrom": [10.5, 10.5, 29.0], "elements": "O Si O O O Si Si Si Si O O Si O O O O Si O O O O O O Si O Si O O O O O Si O O O O Si O O Si O O Si O Si Si O O O Si Si Si Si O Si Si O Si O O O Si Si O O O O O O O O O O Hf O O O Hf Hf Hf O O O Hf O O O O Hf Hf Hf Hf O Hf Hf O O O O O Hf Hf O O O Hf Hf Hf O O O O O O O Hf O O O O O O O Hf O O Hf Hf Hf O O Hf O O O O Hf O O O O O O Hf O O O Pm Pm O O O Pm O Pm Pm O O O Pm O O Sn O Sn", "tags": "100111011111110000011000110101110111101010111000010100011101000001110001222211122121211111112122112221212221222211121112211212122111221122112212111111111111111111111", "positions_angstrom": [[4.397, 9.825, 11.905], [4.524, 10.298, 5.679], [1.972, 4.996, 6.225], [3.25, 0.024, 9.664], [3.126, 7.434, 13.497], [4.043, 2.863, 11.839], [3.104, 3.962, 6.796], [0.414, 5.125, 10.388], [5.636, 9.065, 11.209], [0.85, 8.424, 10.155], [10.348, 4.346, 11.655], [0.61, 8.869, 11.706], [4.011, 3.869, 13.031], [8.375, 1.465, 15.065], [4.598, 0.019, 7.317], [3.506, 0.895, 5.016], [0.924, 6.164, 6.691], [7.426, 4.479, 6.072], [9.435, 8.549, 8.389], [0.936, 3.971, 9.32], [7.02, 9.896, 11.394], [1.912, 10.171, 6.621], [0.801, 6.593, 8.26], [9.848, 1.529, 6.024], [0.701, 7.64, 12.731], [-0.023, 4.56, 13.263], [3.828, 8.836, 5.455], [8.662, 1.285, 12.263], [4.62, 3.964, 6.128], [1.969, 5.684, 10.565], [7.659, 2.707, 10.105], [10.419, 7.552, 9.206], [3.237, 8.404, 7.974], [-0.051, 0.519, 14.102], [5.578, 2.375, 11.552], [1.058, 7.221, 15.341], [3.101, 0.096, 11.309], [7.57, 10.186, 7.273], [10.117, 3.105, 13.833], [2.565, 8.672, 6.499], [9.551, 9.344, 11.781], [9.697, 3.078, 6.43], [9.371, 1.648, 13.745], [5.805, 7.718, 12.128], [6.913, 3.257, 11.486], [2.15, 1.126, 5.899], [9.974, 0.565, 7.337], [9.91, 5.659, 6.307], [6.497, 2.114, 6.66], [2.523, 4.415, 9.647], [7.138, 0.727, 6.089], [8.517, 10.491, 11.257], [8.919, 4.444, 6.778], [8.658, 4.427, 8.397], [4.135, 9.626, 8.602], [7.345, 4.07, 9.263], [5.312, 8.981, 9.578], [1.654, 6.926, 13.874], [6.092, 4.233, 8.275], [1.733, 9.984, 11.888], [2.488, 2.455, 6.795], [8.942, 10.105, 8.155], [6.124, 3.7, 6.731], [1.508, 7.546, 6.017], [8.492, 1.073, 5.244], [6.798, 4.837, 10.604], [8.797, 0.206, 9.662], [9.78, 6.339, 10.152], [3.309, 4.565, 8.261], [6.03, 0.002, 5.143], [0.724, 1.404, 5.166], [3.102, 1.557, 11.954], [3.235, 3.01, 21.785], [4.985, 4.126, 22.067], [-0.262, 5.537, 21.585], [4.978, 5.497, 23.536], [5.072, 6.96, 19.694], [6.745, 0.607, 19.495], [6.785, 5.859, 19.585], [6.738, 1.544, 23.176], [6.736, 0.287, 21.594], [3.357, 1.805, 17.935], [1.484, 0.247, 23.548], [4.965, 3.131, 18.305], [6.732, 8.261, 21.777], [4.921, 9.593, 19.883], [1.573, 9.685, 19.858], [10.081, 9.688, 18.018], [4.998, 8.34, 18.172], [3.238, 0.432, 19.523], [-0.261, 5.753, 19.425], [1.503, 3.123, 18.113], [3.223, 5.537, 21.585], [9.995, 0.194, 16.079], [8.488, 4.125, 22.069], [8.482, 5.5, 23.536], [5.015, 1.677, 19.797], [1.853, 2.55, 16.066], [8.49, 0.248, 23.546], [4.985, 0.248, 23.549], [4.982, 9.378, 22.076], [3.213, 5.775, 19.434], [3.232, 0.286, 21.592], [1.39, 10.048, 16.079], [-0.263, 3.01, 21.787], [3.228, 6.788, 23.17], [1.486, 4.128, 22.073], [-0.267, 0.562, 19.493], [-0.263, 0.288, 21.588], [-0.269, 8.262, 21.78], [4.989, 2.69, 23.596], [1.478, 7.941, 23.6], [8.518, 4.469, 19.86], [9.9, 7.078, 17.712], [-0.255, 1.663, 17.521], [3.236, 1.541, 23.176], [9.456, 5.75, 13.597], [8.433, 7.02, 19.701], [4.393, 1.255, 15.109], [1.488, 2.69, 23.603], [4.983, 7.938, 23.598], [-0.005, 4.432, 17.876], [1.436, 1.694, 19.552], [6.73, 6.791, 23.165], [5.229, 8.931, 15.574], [6.728, 5.536, 21.581], [6.315, 5.399, 16.234], [8.483, 9.378, 22.072], [-0.263, 1.539, 23.176], [1.452, 6.838, 19.492], [6.533, 4.534, 18.114], [8.42, 8.482, 18.272], [6.739, 3.011, 21.782], [8.478, 7.94, 23.597], [8.639, 9.159, 16.037], [1.533, 4.36, 19.919], [1.481, 9.378, 22.073], [3.231, 8.261, 21.786], [3.512, 9.817, 17.711], [4.883, 4.39, 19.949], [1.482, 5.498, 23.547], [8.486, 2.691, 23.603], [8.421, 9.647, 19.944], [-0.269, 6.792, 23.17], [6.712, 7.086, 17.589], [3.2, 4.358, 17.889], [6.697, 9.696, 17.946], [1.523, 8.236, 17.653], [7.612, 6.091, 12.404], [7.484, 3.85, 12.823], [1.437, 5.226, 13.7], [3.472, 7.091, 17.806], [9.213, 6.886, 15.558], [6.532, 1.782, 17.725], [8.507, 3.253, 17.77], [3.412, 3.963, 15.125], [8.204, 4.908, 16.067], [4.543, 5.982, 15.329], [5.329, 3.639, 16.216], [6.378, 0.411, 15.845], [3.524, 3.506, 10.452], [8.493, 1.639, 19.551], [2.897, 0.777, 16.207], [6.878, 6.697, 14.455], [4.974, 7.559, 14.215]]}, "notes_on_the_results": {"known_limit": "Where our DFT code holds a lanthanide's 4f shell in the core, it uses pslibrary's PAW files with an added f projector. That projector was set by agreement with VASP, so a repeat in VASP isn't wholly independent. "}, "run_times": ["melt and quench of 2 cells with the learned potential PET-MAD, 64 runs (165 atoms): 2,199 to 6,314 s each on 4 vCPUs (AMD EPYC, Intel Xeon).", "r²SCAN relaxation in our DFT code, 126 runs (165 atoms): 157 to 1,215 s each on 16 vCPUs (AMD EPYC, Intel Xeon).", "HSE06 single point in our DFT code, 4 runs (165 atoms): 413 to 1,012 s each on 16 vCPUs (AMD EPYC, Intel Xeon)."]}